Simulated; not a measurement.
{"formula": "Sr2CuO2Cl2", "space_group": "I4/mmm", "property": "an insulator's onset of absorption, refractive index and limiting solar efficiency", "method": {"name": "an absorption spectrum, starting from the crystal as relaxed in r²SCAN", "program": "dft", "settings": {"gap": "own", "wavelength": 589, "thickness": 500}, "run_in": "r²SCAN", "by_quantity": ["optical gap: r²SCAN with independent particles and r²SCAN's gap, where absorption reaches 1 per μm; by direct transitions alone, 0.68 eV above the indirect gap", "birefringence: r²SCAN with independent particles and r²SCAN's gap, at long wavelengths; in size", "electronic permittivity: r²SCAN with independent particles and r²SCAN's gap; a mean over directions", "refractive index: r²SCAN with independent particles and r²SCAN's gap, at long wavelengths; a mean over directions"], "in_general": "Direct transitions are summed as independent particles, usually on r²SCAN's bands, and all are moved by one shift, to the chosen method's least direct gap. Excitons, local fields, phonons and spin–orbit coupling are left out. Abbe numbers are typically a quarter too high, and absorption near the edge is often only half the measured. The DFT code gives the shifted dielectric function and the gap's transitions, from few k-points, since it interpolates by k·p theory. Our own scripts work out the absorption, indices, Kane energy and a film's limiting efficiency under NREL's ASTM G173 spectrum."}, "notes": ["In a magnet one shift for all transitions is crude, and those within an ion's own shell, which colour many such crystals, are missing."], "values": {"photon_energy_at_which_absorption_reaches_1_per_μm_in_eV": "1.26 (by direct transitions alone, 0.68 eV above the indirect gap)", "height_of_the_onset_of_absorption_above_the_band_gap_in_eV": 0.68, "Kane_energy_of_the_transition_across_the_least_direct_gap_in_eV": null, "spread_of_the_onset_of_absorption_between_polarisations_in_eV": 2.43, "absorption_coefficient_at_589_nm_in_per_μm": 4.96, "limiting_solar_efficiency_of_a_film_500_nm_thick_in_%": 10.3, "refractive_index_at_589_nm": 1.83, "refractive_index_at_589_nm_if_that_lies_below_the_direct_gap": null, "long-wave_refractive_index_by_independent_particles": 2.32, "electronic_permittivity_by_independent_particles": 5.4, "birefringence_at_589_nm": 0.213, "birefringence_at_589_nm_if_that_lies_below_the_direct_gap": null, "long-wave_birefringence_by_independent_particles": 0.566, "Abbe_number": null}, "structure": {"cell": {"a": 3.959, "c": 15.792}, "sites": [["Sr", "4e", 0, 0, 0.3933], ["Cu", "2a", 0, 0, 0], ["O", "4c", 0, 0.5, 0], ["Cl", "4e", 0, 0, 0.1822]], "relaxed_in": "r²SCAN", "starting_structure": "a measured one from the Crystallography Open Database"}, "notes_on_the_results": {"notes": ["Optical spectrum by independent particles, in the DFT code with r²SCAN, without excitons, local fields, phonons or spin–orbit coupling. The least direct gap is the same as in r²SCAN, 1.25 eV. The band gap in r²SCAN is 0.58 eV, and without phonons nothing is absorbed between the two.", "The transition across r²SCAN's least direct gap is forbidden or nearly so: its Kane energy 2|p|²/m is under 0.01 eV. The first one at that point whose mean Kane energy is 1 eV or more lies 2.33 eV higher. But absorption is strong just above that gap, from transitions at other k-points, so this one doesn't describe the edge, which is given no Kane energy.", "Averaged over polarisations, absorption reaches 1 per μm (10⁴ cm⁻¹) at 1.26 eV, which is 0.68 eV above the band gap of 0.58 eV, and 10 per μm at 1.31 eV. At 589 nm (2.10 eV) it is 5.0 per μm.", "Some polarisation reaches 1 per μm at 1.25 eV, and at 3.69 eV all of them do, a spread of 2.43 eV. By axis, it is first reached at 1.26 eV across c and 3.69 eV along c.", "Up to 8 eV, the mean ε₂ has 5 peaks, of which the lowest in energy and the most prominent are 8.3 at 1.4 eV, 1.8 at 2.3 eV, 1.0 at 3.0 eV and 0.59 at 4.4 eV.", "With the ions held, the mean permittivity is 5.40 in the static limit, for a long-wave index of 2.32 and a birefringence of 0.566. At 589 nm the mean refractive index is 1.83 (1.76 across c and 1.97 along c), with a birefringence of 0.213. That photon's energy lies above the direct gap, so the index there is the real part of a complex one, and can change fast with the wavelength. The mean index rises by 0.0745 from 656 to 486 nm, for an Abbe number of 11.2, which doesn't count, since the crystal absorbs at or near those wavelengths.", "Sunlight (AM1.5G) offers 63.2 mA/cm² above the band gap of 0.58 eV, of which a film 500 nm thick on a mirror, with no reflection at its front, absorbs 37.2 by direct transitions. With only the radiative loss of a perfect absorber with that gap, the film's efficiency would be 10.3%."]}, "run_times": {"this_calculation": ["r²SCAN single point with independent-particle optics, 2 runs (14 atoms, 200 k-points, spin-polarised): 20 s (1 k-point for the optics, 40 empty bands) and 5.5 min (70 empty bands) on 16 vCPUs (AMD EPYC)."]}}